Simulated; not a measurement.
{"formula": "Ni2Si3", "space_group": "P6_3/mmc", "property": "orbital make-up of the electronic states", "method": {"name": "r²SCAN, with Löwdin's projections of the states", "program": "our DFT code", "known_error": "In our tests on 61 crystals, our DFT code and VASP agreed within 0.05 eV on a centre and 1 point on a share nine times in ten, but another choice of orbitals often changes a share by 10 to 60% of itself, and typically moves a centre by 0.1 eV, or by 0.3 for an early metal's d and 0.7 for a metal's p."}, "notes": ["Our DFT code projects the states on free atoms' orbitals, made orthogonal by Löwdin's method, and our own script averages over energy, so counts and shares are approximate.", "A shell's centre is the mean energy of the middle 80% of its filled states, over all its element's atoms, and its marks are the means around their 10% and 90% points. Its count includes its share of the bonds, so a formally empty shell has one too.", "Energies are from the Fermi level, and states are counted down to −12 eV, or −17 for Si 3p. A shell may have gaps between its marks, so its centre is a mean and needn't be a level. Weight in a distant band can pull a mark far out, and the centre too.", "Densities of states are of both spins, and are converged to about 5%, except beside narrow peaks and in dips. Those at the Fermi level are averaged over about 0.1 eV, so beside a steep edge they take in its tail.", "The rest of the states lies in shells that aren't named, such as most elements' outer s, or in no orbital, as between the atoms. Most metals' empty p shells aren't projected on, so their neighbours' counts and shares take in part of that weight."], "structure": {"cell": {"a": 3.656, "c": 11.077}, "sites": [["Ni", "4f", "1/3", "2/3", 0.1431], ["Si", "2b", 0, 0, 0.25], ["Si", "4f", "1/3", "2/3", 0.5643]], "relaxed_in": "r²SCAN", "starting_structure": "a calculated one from the Alexandria database"}, "values": {"filled_shells": {"Ni 3d": {"electrons_per_atom": 8.9, "centre_eV": -3.08, "lower_mark_eV": -4.9, "upper_mark_eV": -1.6}, "Si 3p": {"electrons_per_atom": 2.8, "centre_eV": -4.62, "lower_mark_eV": -9.4, "upper_mark_eV": -1.2}}, "states_at_the_fermi_level_per_eV_per_atom": 0.27, "mean_states_per_eV_per_atom_in_ranges_from_the_fermi_level": {"−1.5 to 0 eV": 0.38, "−0.3 to 0 eV": 0.29, "0 to 0.3 eV": 0.25, "0 to 1.5 eV": 0.24}, "shares_at_the_fermi_level_percent": {"Si 3p": 46, "Ni 3d": 39, "the rest": 15}, "states_at_the_fermi_level_per_eV_per_atom_of_its_element": {"Ni 3d": 0.26, "Si 3p": 0.21}}, "ground_state": {"method": "r²SCAN", "program": "our DFT code", "energy_above_hull_meV_per_atom": 15, "magnetic_order": "none"}, "notes_on_the_results": {"notes": ["Within 1.5 eV of the Fermi level the density of states, per eV and atom and averaged over about 0.1 eV, is highest (0.65) at the lower end of that range. Within 1.5 eV of the Fermi level it is lowest (0.21) at +1.10 eV."]}, "run_times": {"this_property": ["Our DFT code, r²SCAN single point with density of states (10 atoms, 484 k-points, 2,646-point k-mesh for the density of states): 10 s on 16 vCPUs (AMD EPYC)."]}}